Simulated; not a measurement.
{"formula": "Ta4AlC3", "space_group": "P6_3/mmc", "property": "relaxed structure and ground state", "method": {"name": "r²SCAN+rVV10", "program": "dft", "spin_orbit_shift_from": {"band gap": "r²SCAN+rVV10+SOC", "formation energy": "r²SCAN+rVV10+SOC"}, "in_general": "The crystal is relaxed with density functional theory in a plane-wave PAW code, using r²SCAN+rVV10, with spin. That is r²SCAN, a meta-GGA functional, with the nonlocal rVV10 term for dispersion forces. DFT starts from a learned potential's guess (PET-MAD or PET-OMat) where that lies near the starting structure, and from the starting structure too where the guess goes far. A few collinear magnetic orders are tried wherever a moment survives, and the relaxation keeps the starting symmetry unless such an order lowers it. All this is at 0 K, for perfectly ordered crystals, without zero-point energy, spin–orbit coupling or a Hubbard U.", "caveats": ["Two forms have this group. This is β, with some Ta in trigonal prisms of C, and α is calculated apart."]}, "structure": {"cell": {"a": 3.082, "c": 24.574}, "sites": [["Ta", "4f", "1/3", "2/3", 0.0547], ["Ta", "4f", "1/3", "2/3", 0.6594], ["Al", "2c", "1/3", "2/3", 0.25], ["C", "2a", 0, 0, 0], ["C", "4e", 0, 0, 0.1104]], "relaxed_in": "r²SCAN+rVV10", "starting_structure": "a calculated one from the Materials Project", "before_relaxation": {"space_group": "P6_3/mmc", "cell": {"a": 3.108, "c": 24.682}, "sites": [["Ta", "4f", "1/3", "2/3", 0.0546], ["Ta", "4f", "1/3", "2/3", 0.6592], ["Al", "2c", "1/3", "2/3", 0.25], ["C", "2a", 0, 0, 0], ["C", "4e", 0, 0, 0.1103]]}}, "values": {"volume_Å3_per_atom": 12.64, "density_g_per_cm3": 12.92, "formation_energy_eV_per_atom": -0.606, "cohesive_energy_eV_per_atom": 8.13, "band_gap_eV": 0.0, "formation_energy_with_spin_orbit_eV_per_atom": -0.605, "band_gap_with_spin_orbit_eV": 0.0, "magnetic_order": "none"}, "notes_on_the_results": {"notes": ["Relaxed Ta₄AlC₃: space group P6_3/mmc, 16 atoms in the primitive cell, 12.64 Å³ per atom, 12.92 g/cm³", "Neighbours: Ta1 has 6 C (3 at 2.23 and 3 at 2.25 Å) and 12 Ta (6 at 3.08, 3 at 3.13 and 3 at 3.22 Å) [TaC₆ trigonal prism]. Ta2 has 3 C at 2.15 Å, 3 Al at 2.85 Å and 9 Ta (6 at 3.08 and 3 at 3.13 Å). Al has 6 Ta at 2.85 Å and 6 Al at 3.08 Å [anticuboctahedron]. C1 has 6 Ta at 2.23 Å. C2 has 6 Ta (3 at 2.15 and 3 at 2.25 Å).", "Formation energy: −0.606 eV per atom, from bcc Ta (space group Im-3m), fcc Al (space group Fm-3m) and graphite (space group P6_3/mmc).", "Magnetism: no moments. No lower state came from starting with parallel spins.", "Band gap (r²SCAN+rVV10): none, so it is a metal. Its electrons could fill whole bands, but these overlap the next by at least 1.73 eV. The density of states at the Fermi level, averaged over about 0.1 eV, is 0.24 per eV per atom.", "In r²SCAN+rVV10 it is a metal with spin–orbit coupling and without it. The coupling hardly changes the density of states at the Fermi level.", "In r²SCAN+rVV10 the coupling raises the formation energy by 0.001 eV per atom, to −0.605."]}, "run_times": {"this_calculation": ["The learned potential PET-MAD, first guess at the structure, which DFT may not use (16 atoms): 8 s on 4 vCPUs (AMD EPYC).", "r²SCAN+rVV10 single point, 2 runs (16 atoms): 9 s (288 k-points, light settings) and 22 s (64 k-points, spin-polarised) on 4 vCPUs (AMD EPYC).", "r²SCAN+rVV10 single point, 3 runs (16 atoms): from 9 s (512 k-points) to 27 s (288 k-points, spin-polarised, light settings) on 16 vCPUs, summing to 48 s.", "r²SCAN+rVV10 relaxation, 2 runs (16 atoms, 6 steps): 21 s (288 k-points) and 57 s (512 k-points) on 16 vCPUs.", "r²SCAN+rVV10 single point with band energies (16 atoms, 338 k-points, bands at 116 k-points): 12 s on 16 vCPUs (Intel Xeon).", "r²SCAN+rVV10 single point with density of states (16 atoms, 200 k-points, 1,600-point k-mesh for the density of states): 12 s on 16 vCPUs (Intel Xeon).", "r²SCAN+rVV10+SOC single point with density of states (16 atoms, 200 k-points, 1,600-point k-mesh for the density of states): 94 s on 16 vCPUs (AMD EPYC).", "Together these used 68 vCPU-minutes."]}}